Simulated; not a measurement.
{"formula": "Hf2WFe5B2", "space_group": "P4/mbm", "property": "altermagnetism and spin splitting", "method": {"name": "r²SCAN", "program": "The DFT code and BoltzTraP2 26.3.1", "known_error": "Its classing of a given order agreed with a second analysis for all 137 antiferromagnets in our tests, and r²SCAN overstated the largest splitting by 40% in the one metal that we set against photoemission (Yang et al., arXiv:2405.12575)."}, "notes": ["The remaining notes are on the crystal's structure and ground state.", "r²SCAN puts the magnetic metals Cr, Fe and Co too low in energy beside many of their compounds, so one that has been made can seem unstable, most of all where that element is among its competing phases."], "caution": "Some of these results are doubtful; see the notes after them.", "values": {"is_altermagnet": true, "largest_spin_moment_within_a_sphere_μB": 0.43, "wave_type": "d", "mean_splitting_in_the_top_1_eV_of_filled_states_eV": 0.012, "mean_splitting_in_the_bottom_1_eV_of_empty_states_eV": 0.016, "largest_splitting_in_those_filled_states_eV": 0.076, "largest_spin_polarisation_of_a_current_percent": 7, "is_clearly_below_other_sorts_of_order": false, "best_other_order_less_best_altermagnet_meV_per_magnetic_atom": 0.6}, "structure": {"cell": {"a": 8.828, "c": 2.946}, "sites": [["Hf", "4g", 0.1749, 0.6749, 0], ["W", "2a", 0, 0, 0], ["Fe", "2c", 0, 0.5, 0.5], ["Fe", "8j", 0.0688, 0.2188, 0.5], ["B", "4g", 0.3819, 0.8819, 0]], "relaxed_in": "r²SCAN", "starting_structure": "a calculated one from the Alexandria database"}, "ground_state": {"method": "r²SCAN", "program": "dft", "energy_above_hull_meV_per_atom": 160, "magnetic_order": "antiferromagnetic", "kind_of_order_is_decided_in_this_method": false}, "notes_on_the_results": {"notes": ["Those differ slightly, which adds to the error of any difference between the runs, and can by itself fail a check.", "In the calculated order, spins are parallel out to 5.89 Å, and opposed in all of the Fe1–Fe1 pairs at 6.24 Å and in all at 6.90 Å. An element's sites are numbered as they come in the structure. The real crystal's pattern can be another.", "It is an altermagnet, of d-wave type. No translation or inversion takes one spin's atoms to the other's, but a fourfold rotation does. So the two spins' bands are split, with a sign that changes across two surfaces through Γ. Of the orders that were searched, the best that isn't an altermagnet lies within 4 meV per magnetic atom of it, which is too close to rank. An order that alternates from cell to cell is no altermagnet. For each of the 5 distinct ways to double the cell, the one that is most like this order was also run, with no atom moved from this order's own relaxed structure. The lowest of those, which alternates across the (110) planes, lies within 4 meV per magnetic atom of it, which is too close to rank. Of the others, 1 couldn't be compared, since it turned into an altermagnet as the electrons converged. The energy that is given for the best other order counts the lowest of the doubled cells too.", "The splittings leave out spin–orbit coupling, and are between each band and the same band of the other spin at its k-point. A mean splitting is over a mesh of 1,009 k-points that is skewed to keep off the planes where symmetry allows no splitting. The largest splitting found in the top 1 eV of the filled states is 0.076 eV, between −1.07 and −1.00 eV from the Fermi level, at a point near k = (0.35, 0.2, 0.01). Bands are paired in order of energy, which understates a splitting where they cross. By BoltzTraP2, at 300 K and with one relaxation time for both spins, a current is polarised by up to 7%, one way along [1 1 0] and the other way along [1 −1 0]. Here k is in the reciprocal axes of the conventional cell.", "The remaining notes are on the crystal's structure and ground state.", "The magnetic order is undecided, since the lowest states are too close to rank with confidence. DFT often gives a metal weak moments that the real one lacks, so this one's may not be real."]}, "run_times": {"this_property": ["r²SCAN single point with band energies, 2 runs (20 atoms, 384 k-points, bands at 252 k-points, spin-polarised): 64 s to 3.5 min each on 16 vCPUs.", "BoltzTraP2, band interpolation and Boltzmann transport for one spin (20 atoms, 11 bands, 175 irreducible k-points): 3 s on 16 vCPUs (AMD EPYC).", "r²SCAN single point, 4 runs (spin-polarised): from 41 s (20 atoms, 320 k-points) to 1.9 min (40 atoms, 160 k-points) on 16 vCPUs, summing to 5.2 min.", "r²SCAN single point (40 atoms, 160 k-points, spin-polarised): 26 min on 32 vCPUs (Intel Xeon).", "r²SCAN single point, 3 runs (40 atoms, 160 k-points, spin-polarised): 4.1 to 51 min each on 16 vCPUs, summing to 61 min.", "Together these used 33 vCPU-hours."]}}